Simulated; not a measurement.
{"material": "rutile TiO₂ with 4 Hf for Ti in 8 formula units, with its cations in a quasi-random order, stress-free", "wanted": "its energy against competing phases", "series": ["rutile TiO₂ with 4 M for Ti in 8 formula units, with its cations in a quasi-random order, stress-free: M changes", "rutile TiO₂ with n times 1 Hf for Ti, with its cations in a quasi-random order, stress-free: the share changes"], "method": "Plane-wave PAW DFT in VASP 6.6.1 (a patched build, r10 and r13), at 0 K and without spin, in a neutral periodic cell, Ti₄Hf₄O₁₆. It has a cutoff of 600 eV, mostly the GW potentials, a correction for Pulay stress, and 16 k-points, moved a quarter of a step off Γ. Its cations' order is the one in that cell whose pair correlations are nearest to a random alloy's. The learned potential PET-MAD searched for distortions from 34 shaken starts, and PBEsol relaxed its lowest minimum. As the cell repeats, its added Hf atoms form an endless network of sites under 4.7 Å apart. Each functional relaxed the atoms and the lattice itself, and went on downhill wherever a vibration at Γ was unstable, alone or with a strain, whose stiffness was taken from the learned potential. So only distortions with this cell's period were tried. Each other phase has its own search and relaxations, in a cell and on a k-mesh of its own. The α-PbO₂-type, brookite and baddeleyite-type cells had no test of their vibrations in DFT. Since the functionals then had different forms of the baddeleyite-type cell, r²SCAN+rVV10 and the LDA each relaxed another functional's form too. That gave no minimum of this phase over 0.5 meV per formula unit below the one that each functional already had, which may be such a form itself. HSE06's energies are for the r²SCAN+rVV10 structures, as PBEsol's on a fine k-mesh plus the hybrid's change from it on a coarse one.", "definitions": "A formula unit is that of the undoped host, TiO₂, with its share of any added or missing atoms. Energies have no zero-point or thermal part, and no surfaces. A cell's framework is the bonds of the cations on Ti's sites, up to 1.3 times each one's mean length. The cell counts as its phase while it keeps most of the ideal framework's bonds, gains few others, and keeps roughly its shape, so it may be tilted, distorted, or rebuilt around a dopant. Coordinations are Hoppe's effective ones.", "known_errors": ["Against measurements, where the first method is judged by marks that were set beforehand.", "The enthalpy from undoped rutile to anatase, brookite and α-PbO₂-type TiO₂, in r²SCAN+rVV10, PBEsol, the LDA and HSE06: 3 changes are off by 169%, 287%, 240% and 305% of their mean size (mark 50%); the sign is right in 0, 0, 0 and 0 of 3 (mark 100%). That misses.", "Every method here puts undoped anatase, brookite and α-PbO₂-type TiO₂ below rutile, though all three are measured to lie above it.", "In four cases, finer k-meshes moved these energies by up to 1.5 meV per formula unit (6% of that difference), and HSE06's by up to 4 meV (1% of that one).", "A doped cell is one arrangement, and not an average over them. So the arrangement, and the cell's shape, can decide the sign of a change, and of a trend with the share.", "The learned potential slightly favours polar forms. Of the first 135 cells that were searched again from another seed, two ended lower, by 1 and 4 meV per formula unit. "], "doubts": ["Some of these results are doubtful; see the notes after them."], "the anatase phase's energy over the rutile one's, in meV per formula unit": {"r²SCAN+rVV10": 5.3, "PBEsol": -62.5, "LDA": -36.8, "HSE06": -86.3, "methods_agree_on_the_sign": "no"}, "the α-PbO₂-type phase's energy over the rutile one's, in meV per formula unit": {"r²SCAN+rVV10": -66.9, "PBEsol": -59.7, "HSE06": -41.2, "methods_agree_on_the_sign": "yes"}, "the brookite phase's energy over the rutile one's, in meV per formula unit": {"r²SCAN+rVV10": -17.6, "PBEsol": -45.3, "LDA": -41.3, "HSE06": -43.4, "methods_agree_on_the_sign": "yes"}, "the baddeleyite-type phase's energy over the rutile one's, in meV per formula unit": {"r²SCAN+rVV10": -82.1, "PBEsol": -92.2, "LDA": -146.2, "HSE06": -31.0, "methods_agree_on_the_sign": "yes"}, "changes": {"from": "rutile TiO₂, stress-free", "the anatase phase's energy over the rutile one's, in meV per formula unit": {"r²SCAN+rVV10": 9.6, "PBEsol": 0.3, "LDA": -2.2, "HSE06": 5.0, "methods_agree_on_the_sign": "no"}, "the α-PbO₂-type phase's energy over the rutile one's, in meV per formula unit": {"r²SCAN+rVV10": -40.3, "PBEsol": -37.3, "HSE06": -35.0, "methods_agree_on_the_sign": "yes"}, "the brookite phase's energy over the rutile one's, in meV per formula unit": {"r²SCAN+rVV10": -1.9, "PBEsol": -4.0, "LDA": -9.9, "HSE06": -2.6, "methods_agree_on_the_sign": "yes"}, "the baddeleyite-type phase's energy over the rutile one's, in meV per formula unit": {"r²SCAN+rVV10": -137.0, "PBEsol": -106.1, "LDA": -103.5, "HSE06": -157.3, "methods_agree_on_the_sign": "yes"}}, "each_phase_in_r²SCAN+rVV10": {"rutile": {"space_group": "Cm", "a_b_c_A": [4.715, 4.715, 3.09], "volume_per_formula_unit_A3": 34.34, "mean_bond_A_and_coordination": {"Ti": [1.958, 5.7], "Hf": [2.07, 6.0]}, "framework's_bonds": {"ideal": 48, "lost": 0, "new": 0}, "largest_shift_from_an_ideal_site_A": 0.21, "HSE06_gap_eV": 3.99}, "anatase": {"space_group": "P2_1", "a_b_c_A": [3.883, 3.883, 10.043], "volume_per_formula_unit_A3": 37.85, "mean_bond_A_and_coordination": {"Hf": [2.058, 5.9], "Ti": [1.961, 5.9]}, "framework's_bonds": {"ideal": 48, "lost": 0, "new": 0}, "largest_shift_from_an_ideal_site_A": 0.16, "HSE06_gap_eV": 3.85}, "α-PbO₂-type": {"no_value": {"LDA": "In the LDA it relaxed into another structure. Its framework lost 0 of its 48 bonds and gained 8, and its cell stretched 26% more one way than another."}, "space_group": "P1", "a_b_c_A": [4.737, 5.575, 5.036], "volume_per_formula_unit_A3": 33.24, "mean_bond_A_and_coordination": {"Ti": [1.951, 5.5], "Hf": [2.069, 5.8]}, "framework's_bonds": {"ideal": 48, "lost": 0, "new": 0}, "largest_shift_from_an_ideal_site_A": 0.24, "HSE06_gap_eV": 4.68}, "brookite": {"space_group": "P1", "a_b_c_A": [9.542, 5.582, 5.296], "volume_per_formula_unit_A3": 35.25, "mean_bond_A_and_coordination": {"Hf": [2.068, 5.9], "Ti": [1.956, 5.8]}, "framework's_bonds": {"ideal": 48, "lost": 0, "new": 0}, "largest_shift_from_an_ideal_site_A": 0.22, "HSE06_gap_eV": 4.33}, "baddeleyite-type": {"space_group": "P1", "a_b_c_A": [4.975, 4.899, 5.338], "volume_per_formula_unit_A3": 32.32, "mean_bond_A_and_coordination": {"Hf": [2.11, 6.5], "Ti": [1.935, 5.2]}, "framework's_bonds": {"ideal": 56, "lost": 4, "new": 0}, "largest_shift_from_an_ideal_site_A": 0.4, "HSE06_gap_eV": 4.62}}, "notes_on_the_results": {"doubts": ["The baddeleyite-type cell ends in another form in r²SCAN+rVV10 than in the LDA, so their values are for different structures, in which some distances differ by about 0.5 Å or more, even at one volume.", "The baddeleyite-type cell may be better seen as another phase, since in PBEsol 1 of its Ti's octahedra has twisted into a trigonal prism.", "The functionals end in different forms of the baddeleyite-type cell, whose framework's bonds number 52 in r²SCAN+rVV10, 55 in PBEsol and 56 in the LDA."]}, "run_times": ["a search with the learned potential PET-MAD, 5 runs (24 atoms): 52 to 213 s each on 16 vCPUs (AMD EPYC, Intel Xeon).", "PBEsol relaxation in VASP, 12 runs (24 atoms): 104 to 462 s each on 16 vCPUs (AMD EPYC, Intel Xeon).", "PBEsol forces on displaced atoms in VASP, 11 runs (24 atoms): 666 to 1,671 s each on 16 vCPUs (AMD EPYC, Intel Xeon).", "r²SCAN+rVV10 relaxation in VASP, 7 runs (24 atoms): 325 to 1,300 s each on 16 vCPUs (AMD EPYC, Intel Xeon).", "PBEsol permittivity and Born charges by perturbation theory in VASP, 3 runs (24 atoms): 551 to 1,535 s each on 16 vCPUs (AMD EPYC, Intel Xeon).", "r²SCAN+rVV10 forces on displaced atoms in VASP, 7 runs (24 atoms): 484 to 1,414 s each on 16 vCPUs (AMD EPYC, Intel Xeon).", "LDA relaxation in VASP, 7 runs (24 atoms): 65 to 1,242 s each on 16 vCPUs (AMD EPYC, Intel Xeon).", "LDA forces on displaced atoms in VASP, 6 runs (24 atoms): 205 to 1,031 s each on 16 vCPUs (AMD EPYC, Intel Xeon).", "r²SCAN+rVV10 relaxation under constant forces in VASP, 2 runs (24 atoms): 1,435 to 1,538 s each on 16 vCPUs (AMD EPYC, Intel Xeon).", "r²SCAN+rVV10 levels on a fine mesh in VASP (24 atoms): 439 s on 16 vCPUs (Intel Xeon).", "PBEsol relaxation under constant forces in VASP, 2 runs (24 atoms): 462 to 465 s each on 16 vCPUs (AMD EPYC).", "PBEsol levels on a fine mesh in VASP, 6 runs (24 atoms): 169 to 625 s each on 16 vCPUs (AMD EPYC, Intel Xeon).", "LDA permittivity and Born charges by perturbation theory in VASP (24 atoms): 1,797 s on 16 vCPUs (AMD EPYC).", "LDA relaxation under constant forces in VASP, 2 runs (24 atoms): 297 to 328 s each on 16 vCPUs (AMD EPYC).", "LDA levels on a fine mesh in VASP (24 atoms): 178 s on 16 vCPUs (Intel Xeon).", "HSE06 single point in VASP, 5 runs (24 atoms): 798 to 1,022 s each on 32 vCPUs (AMD EPYC, Intel Xeon).", "dielectric-dependent hybrid single point in VASP (24 atoms): 958 s on 32 vCPUs (AMD EPYC).", "r²SCAN+rVV10 permittivity and Born charges in finite fields in VASP (24 atoms): 1,462 s on 32 vCPUs (AMD EPYC)."]}